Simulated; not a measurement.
{"material": "amorphous Sn₃₁In₃₀Ga₂₂W₁₇ oxide", "nominal_atomic_percent": {"Ga": 7.56, "In": 10.31, "O": 65.64, "Sn": 10.65, "W": 5.84}, "how_its_cells_were_made": "The learned potential PET-MAD-S 1.6 cooled 6 melts of about 102 atoms (starting temperature 3600 to 4100 K) at 79 to 89 K/ps, with its pressure corrected to DFT's, to 45% of their starting temperature, and then to 300 K in a few ps. VASP, in r²SCAN+rVV10 without spin, then relaxed each glass's atoms and volume at 0 K. Springs kept the hot anions from pairing. So fast a quench leaves more disorder than a real glass has, and the composition may really crystallise or unmix.", "cell": "Number 5 of 6. One cell's values scatter about the glass's.", "atoms_in_the_cell": {"Ga": 8, "In": 10, "O": 67, "Sn": 11, "W": 6}, "structure": {"method": "A learned potential's quench, last relaxed in r²SCAN+rVV10 by our DFT code.", "cubic_cell_side_angstrom": 11.136, "positions_angstrom": {"Ga": [[0.21, 0.18, 8.84], [1.08, 5.87, 10.38], [6.68, 5.03, 9.61], [6.91, 8.91, 5.91], [8.42, 0.61, 9.48], [4.26, 6.03, 10.97], [0.8, 2.82, 9.92], [3.22, 7.63, 1.87]], "In": [[9.53, 8.94, 1.65], [8.44, 6.16, 6.85], [9.98, 3.04, 4.84], [4.76, 0.61, 5.83], [7.54, 8.29, 10.09], [10.24, 8.81, 5.16], [10.41, 8.46, 8.86], [3.28, 11.02, 2.39], [6.74, 11.12, 0.94], [6.03, 8.45, 2.44]], "O": [[4.19, 4.48, 0.73], [8.45, 1.28, 0.14], [5.13, 1.05, 8.01], [4.98, 4.74, 3.63], [6.64, 9.67, 4.22], [9.0, 1.17, 5.16], [3.14, 0.3, 4.46], [3.68, 1.87, 1.7], [6.42, 1.16, 4.62], [10.56, 4.9, 3.64], [4.63, 2.77, 5.54], [3.79, 10.49, 9.69], [1.14, 6.56, 5.21], [5.61, 1.24, 10.98], [0.19, 8.41, 6.87], [6.33, 3.61, 10.67], [7.52, 4.74, 8.03], [6.28, 2.69, 2.0], [2.54, 9.26, 1.17], [5.12, 10.3, 1.95], [1.57, 1.11, 9.68], [2.56, 6.94, 10.96], [8.56, 7.71, 8.23], [4.83, 7.42, 0.89], [7.92, 0.48, 2.61], [7.37, 6.31, 10.73], [8.85, 7.02, 2.07], [9.72, 10.55, 9.12], [2.51, 5.34, 7.38], [0.1, 2.4, 0.45], [4.17, 7.89, 3.45], [4.97, 5.72, 9.28], [11.13, 7.8, 3.13], [3.64, 7.45, 6.07], [1.71, 4.29, 9.89], [9.02, 4.14, 10.3], [2.2, 6.17, 2.55], [1.34, 0.74, 2.38], [9.73, 4.21, 6.64], [10.59, 2.19, 8.83], [0.93, 9.61, 9.54], [3.67, 2.59, 10.06], [0.71, 1.9, 5.03], [9.15, 6.87, 5.06], [8.5, 9.82, 5.95], [0.49, 6.7, 8.83], [0.41, 0.16, 7.03], [10.37, 10.73, 1.01], [2.63, 2.69, 7.37], [6.4, 7.19, 6.35], [7.86, 4.02, 4.45], [2.9, 0.13, 6.9], [2.34, 4.24, 4.92], [7.12, 10.42, 9.8], [3.06, 7.95, 8.5], [9.35, 9.84, 3.56], [8.5, 4.58, 1.75], [10.0, 2.11, 2.86], [4.86, 5.19, 6.43], [9.6, 7.96, 10.82], [5.61, 9.95, 6.7], [6.66, 6.85, 3.68], [7.85, 1.83, 8.31], [5.69, 8.33, 8.98], [0.78, 10.13, 4.67], [7.46, 9.14, 1.02], [0.02, 5.82, 0.72]], "Sn": [[9.24, 5.95, 0.36], [2.61, 8.94, 10.26], [8.36, 5.76, 3.51], [5.51, 10.32, 8.65], [3.25, 1.21, 8.64], [6.03, 3.12, 4.02], [4.76, 7.01, 7.71], [1.7, 7.14, 7.17], [7.86, 3.08, 0.68], [4.9, 6.43, 4.67], [9.04, 3.35, 8.32]], "W": [[1.45, 0.37, 5.56], [8.02, 11.09, 4.29], [3.29, 4.02, 6.33], [0.7, 6.23, 3.54], [10.93, 1.17, 1.68], [4.63, 2.7, 0.44]]}}, "density": {"method": "The volume that VASP's r²SCAN+rVV10 gave after the learned potential's quench.", "known_error": "It was 4% from the measured density (root mean square) in 45 oxide glasses and dense films.", "g_per_cm3": 6.24}, "thermal_conductivity": {"method": "Calculated by the harmonic theory of Allen and Feldman, in r²SCAN+rVV10 without spin, by our plane-wave PAW DFT code. That relaxed the cell's atoms again at its volume, to 0.003 eV/Å, and found its force constants by perturbation theory, at 500 eV and Γ. They were interpolated to 4×4×4 wavevectors, with the long-ranged forces of the Born charges. A mode's diffusivity sums its couplings to the others by the heat flux, and we gave that sum's delta function a Gaussian's standard deviation of 1 meV, which is four spacings of the lower half of the modes. The modes have Bose–Einstein statistics, and the structure is frozen at every temperature. Anharmonicity, the long free paths of sound waves, any electrons' heat and a film's interfaces are left out.", "known_error": "It usually reads low, and it failed its check on films. For about 55 bulk oxide glasses at room temperature, it gave a median 0.8 of the measured value, and 0.65 to 1.1 for eight in ten. About a quarter of those were measured as diffusivities, which we multiplied by our own heat capacities. For 19 oxide and nitride films the median was 0.8 too, but that range was 0.5 to 1.6, and it predicted the changes between one laboratory's films no better than assuming none. In–Zn and In–Ga–Zn oxides read 0.45 to 0.75, and no oxide of Hf or Zr could be checked. Other temperatures are nearly unchecked, and the cold values can be much lower still, as Si₃N₄'s was at 100 K.", "at_300_k_w_per_m_k": 0.658, "along_x_y_and_z_at_300_k_w_per_m_k": [0.616, 0.722, 0.636], "by_temperature_w_per_m_k": {"100 K": 0.386, "150 K": 0.497, "200 K": 0.571, "250 K": 0.622, "300 K": 0.658, "400 K": 0.703, "500 K": 0.729, "600 K": 0.744}}, "dielectric_response": {"method": "Perturbation theory in r²SCAN+rVV10 by our DFT code, on a shifted 2×2×2 mesh, with the ions' part from the harmonic modes at Γ. One soft mode can dominate that part in a cell.", "known_error": "These weren't themselves checked against measurements. In 356 oxide cells both constants were a median 2% above those of a method in VASP, whose static constant erred by about 25% against measured oxides. That one was 1.6 to 1.8 times too high for five of nine films with much La or Zr, and only 0.4 to 0.6 of the four highest measured constants, those of Nb₂O₅, SrTa₂O₆, LaLuO₃ and a bismuth borate.", "electronic_dielectric_constant": 3.95, "static_dielectric_constant": 12.1, "mean_born_charges_e": {"Ga": 3.01, "In": 3.5, "O": -2.01, "Sn": 4.01, "W": 5.22}}, "run_times": ["r²SCAN+rVV10 relaxation, perturbation theory with a field and Allen–Feldman sums in our DFT code (102 atoms): 739 s on 16 vCPUs (AMD EPYC)."]}